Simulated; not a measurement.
{"material": "amorphous La₁O₀.₉₁N₀.₃₉ on GaN", "family": "amorphous insulators on GaN and silicon carbide", "design": {"channel": "GaN", "host": "La", "guest": null, "share": 0.3, "nitrogen": 0.3}, "what": "one cell of amorphous La₁O₀.₉₁N₀.₃₉", "formula": "La40N16O36", "method": "Quenched from the melt with the learned potential PET-MAD, which also gave the vibrations, and relaxed with its cell in r²SCAN (our DFT code). The gap with vibrations is from one snapshot, so its difference from the gap at rest is noisy. A gap is at Γ. It passes over one filled level for every 20 anions, and up to as many empty ones that are spread over fewer than ten atoms. The optical permittivity is from r²SCAN in VASP.", "check_against_measurements": {"summary": "Barriers for holes were compared with 18 photoemission values from three groups, mostly of simple oxides on GaN. A change of insulator within one group's values was 0.63 eV off, against 1.03 eV for predicting no change, but among the metal oxides alone it was hardly better than predicting no change. Barriers for electrons failed the same check (1.6 eV off, no better than no change), and oxynitrides, the interface's own dipole and the other properties are unchecked.", "properties": {"barrier for holes": {"bar": "missed, with an error in a change of 0.63 eV, where 0.5 was allowed and predicting no change gives 1.03", "least_change_taken_as_resolved": "0.65 eV"}}, "failed": {"barrier for electrons": "an error in a change of 1.63 eV, against a bar of 0.50 and 1.60 for predicting no change"}}, "known_limit": "Against 12 measured cases on GaN and SiC, ten of this method's conduction edges were within about 0.8 eV, as often high as low. MgO's was about 3 eV too low, and that of an oxide of Al and Ti 1.5 eV too high. So a change in the barrier for electrons between insulators was no better than predicting none.", "caveats": ["By our own rule, a cell is partly crystallised if its cations' strongest Bragg peak is over half a perfect crystal's. Glassy ones have 0.15 to 0.4 of it, and some lie between.", "The hybrid's gaps of these glasses can miss those of real films by about 2 eV either way. Silica's is 9.9 eV against a measured 8.9 (Afanas'ev and Stesmans, 2000), and MgO's barriers on GaN are 2.3 eV for holes and 0.1 for electrons, against a measured 1.2 and 2.8 (Supardan and colleagues, 2019)."], "quench_ps": 14.1, "partly_crystallised": false, "density_g_cm3": 5.824, "optical_permittivity_zz": 4.992, "gap_ev": {"r2scan": 1.525, "hse06": 2.175, "dielectric_dependent_pbe0": 2.565, "dielectric_dependent_pbe0_with_vibrations": 2.383}, "cations": {"La": {"anions_around": 5.575, "median_bond_angstrom": 2.464}}, "largest_force_left_ev_angstrom": 0.306, "structure_from_learned_potential": {"lattice_angstrom": [[12.138, 0.0, 0.0], [0.0, 12.138, 0.0], [0.0, 0.0, 12.138]], "sites_fractional": [["La", 0.2502, 0.226, 0.05], ["La", 0.5966, 0.5911, 0.9258], ["La", 0.9358, 0.5037, 0.9704], ["N", 0.1628, 0.1352, 0.9034], ["La", 0.2241, 0.6543, 0.4261], ["La", 0.8859, 0.7945, 0.4533], ["N", 0.0685, 0.5566, 0.8286], ["O", 0.2657, 0.613, 0.6182], ["La", 0.2601, 0.2062, 0.7258], ["La", 0.524, 0.9357, 0.9301], ["La", 0.3019, 0.8115, 0.6842], ["La", 0.4972, 0.4519, 0.2268], ["N", 0.1225, 0.1705, 0.4574], ["N", 0.1769, 0.2887, 0.2266], ["La", 0.0893, 0.7326, 0.9393], ["La", 0.1228, 0.4576, 0.637], ["O", 0.5907, 0.3026, 0.1205], ["La", 0.9989, 0.8784, 0.157], ["N", 0.505, 0.7326, 0.5678], ["O", 0.614, 0.1563, 0.8986], ["O", 0.6803, 0.9351, 0.0698], ["O", 0.3059, 0.5135, 0.2767], ["La", 0.2587, 0.3134, 0.4107], ["La", 0.0103, 0.2371, 0.8916], ["N", 0.3872, 0.953, 0.7901], ["La", 0.2358, 0.4793, 0.8995], ["La", 0.6598, 0.8102, 0.686], ["O", 0.5847, 0.7553, 0.8513], ["N", 0.7915, 0.5526, 0.8479], ["La", 0.7792, 0.2915, 0.2046], ["O", 0.1736, 0.8457, 0.0762], ["La", 0.73, 0.4214, 0.688], ["La", 0.3058, 0.932, 0.2041], ["O", 0.4506, 0.2855, 0.3385], ["La", 0.7596, 0.0276, 0.4225], ["O", 0.2953, 0.7636, 0.293], ["N", 0.9146, 0.4481, 0.6011], ["La", 0.354, 0.6652, 0.1371], ["O", 0.5496, 0.4465, 0.795], ["O", 0.1268, 0.9962, 0.2622], ["O", 0.6925, 0.436, 0.3143], ["N", 0.9319, 0.9291, 0.9806], ["La", 0.6222, 0.3017, 0.4488], ["La", 0.1171, 0.9729, 0.4611], ["O", 0.6786, 0.6827, 0.0732], ["O", 0.478, 0.9686, 0.2971], ["N", 0.6788, 0.1615, 0.3166], ["O", 0.1133, 0.479, 0.4214], ["O", 0.6764, 0.8418, 0.389], ["La", 0.9524, 0.2155, 0.5779], ["O", 0.9063, 0.9405, 0.3238], ["La", 0.1281, 0.4663, 0.191], ["La", 0.2497, 0.9636, 0.9252], ["O", 0.6358, 0.9821, 0.5796], ["O", 0.5435, 0.6362, 0.2661], ["O", 0.4535, 0.4984, 0.0387], ["O", 0.3773, 0.0867, 0.0774], ["O", 0.8989, 0.2688, 0.3768], ["O", 0.7706, 0.6915, 0.5806], ["La", 0.6304, 0.6412, 0.4459], ["La", 0.684, 0.1069, 0.7243], ["O", 0.0697, 0.7636, 0.4639], ["O", 0.8999, 0.1967, 0.0869], ["La", 0.4817, 0.9076, 0.4803], ["La", 0.5139, 0.1438, 0.2194], ["La", 0.5202, 0.3131, 0.937], ["La", 0.9717, 0.9552, 0.7701], ["N", 0.4347, 0.832, 0.0805], ["La", 0.7911, 0.069, 0.989], ["O", 0.8432, 0.6379, 0.3623], ["O", 0.2881, 0.9073, 0.5195], ["O", 0.936, 0.0064, 0.5669], ["La", 0.913, 0.6257, 0.7072], ["O", 0.8709, 0.1306, 0.8046], ["O", 0.1158, 0.3787, 0.0027], ["La", 0.036, 0.1703, 0.2736], ["N", 0.0869, 0.2796, 0.7159], ["O", 0.9203, 0.4483, 0.1823], ["N", 0.1428, 0.8552, 0.7958], ["La", 0.9174, 0.4592, 0.4127], ["N", 0.3053, 0.3649, 0.6105], ["La", 0.792, 0.791, 0.9499], ["N", 0.9308, 0.6808, 0.0624], ["N", 0.7355, 0.2477, 0.5991], ["La", 0.4309, 0.5111, 0.6418], ["O", 0.3359, 0.3058, 0.8898], ["O", 0.597, 0.4717, 0.5495], ["La", 0.5942, 0.824, 0.1991], ["O", 0.2026, 0.5929, 0.0417], ["O", 0.8711, 0.7977, 0.7689], ["La", 0.7945, 0.5954, 0.1905], ["O", 0.7064, 0.9471, 0.8297]]}, "structure_after_r2scan": {"lattice_angstrom": [[11.829, 0.282, 0.034], [0.282, 12.693, -0.035], [0.034, -0.035, 12.075]], "sites_fractional": [["La", 0.2474, 0.2187, 0.0341], ["La", 0.5612, 0.5997, 0.9061], ["La", 0.94, 0.5072, 0.962], ["N", 0.1606, 0.1207, 0.8884], ["La", 0.2301, 0.6748, 0.4128], ["La", 0.8741, 0.7931, 0.4387], ["N", 0.0705, 0.5606, 0.8232], ["O", 0.255, 0.6055, 0.5838], ["La", 0.2492, 0.2121, 0.7167], ["La", 0.5391, 0.9777, 0.9521], ["La", 0.3153, 0.7627, 0.6964], ["La", 0.4945, 0.4684, 0.2282], ["N", 0.1384, 0.1652, 0.4595], ["N", 0.2064, 0.2879, 0.2234], ["La", 0.0858, 0.7297, 0.9394], ["La", 0.1093, 0.4668, 0.6422], ["O", 0.5836, 0.3161, 0.1215], ["La", 0.0154, 0.8692, 0.1827], ["N", 0.4953, 0.7322, 0.5694], ["O", 0.6202, 0.1516, 0.8926], ["O", 0.6869, 0.9228, 0.0836], ["O", 0.3036, 0.557, 0.2637], ["La", 0.2578, 0.3208, 0.4217], ["La", 0.0071, 0.2364, 0.8923], ["N", 0.4371, 0.8968, 0.7991], ["La", 0.2511, 0.4831, 0.8993], ["La", 0.6174, 0.8432, 0.6856], ["O", 0.3827, 0.6052, 0.8052], ["N", 0.7796, 0.5755, 0.841], ["La", 0.781, 0.2938, 0.2], ["O", 0.1905, 0.8221, 0.0917], ["La", 0.7406, 0.4225, 0.6991], ["La", 0.3226, 0.955, 0.1952], ["O", 0.4565, 0.3246, 0.3624], ["La", 0.7004, 0.0126, 0.3877], ["O", 0.3612, 0.7964, 0.3018], ["N", 0.9085, 0.4782, 0.5918], ["La", 0.3352, 0.6879, 0.1245], ["O", 0.565, 0.4348, 0.8068], ["O", 0.1291, 0.9997, 0.2595], ["O", 0.7018, 0.4329, 0.315], ["N", 0.9431, 0.9189, 0.0081], ["La", 0.6433, 0.3094, 0.4541], ["La", 0.1136, 0.9707, 0.4644], ["O", 0.6551, 0.6829, 0.0546], ["O", 0.4876, 0.0037, 0.308], ["N", 0.6699, 0.1774, 0.3089], ["O", 0.1134, 0.4657, 0.4031], ["O", 0.6512, 0.827, 0.3797], ["La", 0.9608, 0.2125, 0.5674], ["O", 0.8826, 0.943, 0.3329], ["La", 0.1321, 0.462, 0.1855], ["La", 0.2751, 0.9436, 0.9176], ["O", 0.635, 0.9923, 0.5758], ["O", 0.5726, 0.6263, 0.2698], ["O", 0.452, 0.5165, 0.0359], ["O", 0.4034, 0.1027, 0.0709], ["O", 0.9058, 0.2764, 0.3727], ["O", 0.7627, 0.736, 0.5882], ["La", 0.6368, 0.6391, 0.461], ["La", 0.7125, 0.1043, 0.726], ["O", 0.0658, 0.7797, 0.3874], ["O", 0.9203, 0.1857, 0.1043], ["La", 0.4464, 0.8776, 0.4555], ["La", 0.4929, 0.1803, 0.2344], ["La", 0.5278, 0.308, 0.9369], ["La", 0.9955, 0.9544, 0.7897], ["N", 0.4322, 0.8567, 0.0711], ["La", 0.8147, 0.054, 0.0203], ["O", 0.8311, 0.6402, 0.3577], ["O", 0.2623, 0.8585, 0.5238], ["O", 0.9777, 0.0194, 0.5979], ["La", 0.8954, 0.6437, 0.7071], ["O", 0.8774, 0.1121, 0.8391], ["O", 0.1169, 0.3763, 0.9998], ["La", 0.0546, 0.1778, 0.2713], ["N", 0.0727, 0.288, 0.7157], ["O", 0.9132, 0.4455, 0.1697], ["N", 0.1697, 0.8483, 0.8118], ["La", 0.9148, 0.4618, 0.4027], ["N", 0.2936, 0.366, 0.6237], ["La", 0.7957, 0.7873, 0.9601], ["N", 0.9207, 0.6673, 0.0612], ["N", 0.7511, 0.2501, 0.6164], ["La", 0.4241, 0.4985, 0.6458], ["O", 0.3382, 0.3032, 0.8903], ["O", 0.6061, 0.4738, 0.5595], ["La", 0.5818, 0.8072, 0.193], ["O", 0.194, 0.5887, 0.0456], ["O", 0.9295, 0.7909, 0.809], ["La", 0.7781, 0.5897, 0.1834], ["O", 0.7045, 0.9309, 0.8364]]}, "run_times": ["r²SCAN and HSE06 on the channel's crystal in our DFT code (4 atoms): 11 s on 16 vCPUs (Intel Xeon).", "melt, quench and vibrations of the glass with PET-MAD, 6 runs (92 atoms): 809 to 1,671 s each on 4 vCPUs (AMD EPYC, Intel Xeon).", "r²SCAN relaxation of the glass in our DFT code, 6 runs (92 atoms): 412 to 1,314 s each on 16 vCPUs (AMD EPYC).", "levels of the glass in our DFT code, once with HSE06 and twice with dielectric-dependent PBE0, 6 runs (92 atoms): 327 to 481 s each on 16 vCPUs (AMD EPYC).", "melt and quench of the insulator on the channel with PET-MAD, 10 runs (275 atoms): 1,224 to 1,689 s each on 16 vCPUs (AMD EPYC).", "r²SCAN relaxation of the stack in our DFT code, 10 runs (365 atoms): 726 to 2,485 s each on 16 vCPUs (AMD EPYC, Intel Xeon)."]}